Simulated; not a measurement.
{"formula": "Gd3RuO7", "space_group": "Cmcm", "property": "infrared spectrum", "method": {"name": "PBEsol+U (U = 3.5 eV on Ru), from the harmonic vibrations at Γ and the Born charges", "program": "dft", "known_error": "In our tests of r²SCAN on 200 measured infrared and Raman lines of 41 crystals, half of the frequencies were within 1.6% and nine in ten within 7%, soft ones worst, but no intensity was compared with a measurement; none of those tests was in PBEsol+U."}, "notes": ["By symmetry, the optical modes are 8Ag + 8B1g + 5B2g + 6B3g, seen in Raman spectra alone; 9B1u + 11B2u + 9B3u, seen in infrared spectra alone; and 7Au, seen in neither.", "The lines are at their harmonic, transverse frequencies, and a negative one is imaginary. Stability away from Γ wasn't calculated. Only some are described one by one, mostly the strongest. Intensities are areas, averaged over directions and for a mole of the formula as it's written. A relative one has the largest as 100, and is null where symmetry forbids the line. Brackets give the direction of the field that is absorbed. Only the main shares of the kinetic energy are given. A line with no motion named may still stretch bonds.", "The remaining notes are on the crystal's structure and ground state.", "r²SCAN can choose the wrong magnetic order, or give one to a crystal that really has none."], "caution": "Some of these results are doubtful; see the notes after them.", "values": {"infrared_active_lines": 29, "strongest_line_cm-1": null, "as_calculated_for_the_unstable_structure": {"strongest_line_cm-1": 260, "its_intensity_km_per_mol": 2291, "total_intensity_km_per_mol": 13914, "highest_polar_longitudinal_frequency_cm-1": 708, "lines": [{"frequency_cm-1": -46, "symmetry": "B1u (∥ c)", "relative_intensity": 0, "raman_active": false, "kinetic_energy": "Gd 93%"}, {"frequency_cm-1": -42, "symmetry": "B2u (∥ b)", "relative_intensity": 18, "raman_active": false, "kinetic_energy": "Gd 78%, O 17%"}, {"frequency_cm-1": 260, "symmetry": "B1u (∥ c)", "relative_intensity": 100, "raman_active": false, "kinetic_energy": "O 78%"}, {"frequency_cm-1": 291, "symmetry": "B3u (∥ a)", "relative_intensity": 34, "raman_active": false, "kinetic_energy": "O 68%, Gd 27%"}, {"frequency_cm-1": 414, "symmetry": "B2u (∥ b)", "relative_intensity": 91, "raman_active": false, "kinetic_energy": "O 89%"}, {"frequency_cm-1": 486, "symmetry": "B3u (∥ a)", "relative_intensity": 38, "raman_active": false, "kinetic_energy": "O 88%", "motion": "stretches Ru–O"}, {"frequency_cm-1": 576, "symmetry": "B3u (∥ a)", "relative_intensity": 34, "raman_active": false, "kinetic_energy": "O 96%"}, {"frequency_cm-1": 576, "symmetry": "B2u (∥ b)", "relative_intensity": 37, "raman_active": false, "kinetic_energy": "O 88%", "motion": "stretches Ru–O"}, {"frequency_cm-1": 625, "symmetry": "B1u (∥ c)", "relative_intensity": 47, "raman_active": false, "kinetic_energy": "O 96%", "motion": "stretches Ru–O"}, {"frequency_cm-1": 773, "symmetry": "B3g", "relative_intensity": null, "raman_active": true, "kinetic_energy": "O 100%", "motion": "stretches Ru–O"}], "all_absorbing_lines_cm-1": [-46, -42, 86, 104, 117, 142, 142, 152, 166, 182, 206, 260, 277, 291, 293, 303, 317, 345, 361, 380, 402, 414, 457, 486, 494, 511, 576, 576, 625], "their_relative_intensities": [0, 18, 0, 0, 13, 2, 10, 2, 18, 0, 14, 100, 1, 34, 14, 15, 2, 22, 30, 27, 5, 91, 1, 38, 4, 29, 34, 37, 47]}}, "structure": {"cell": {"a": 10.631, "b": 7.301, "c": 7.422}, "sites": [["Gd", "4a", 0, 0, 0], ["Gd", "8g", 0.2235, 0.3006, 0.25], ["Ru", "4b", 0, 0.5, 0], ["O", "4c", 0, 0.4148, 0.25], ["O", "8g", 0.1322, 0.0249, 0.25], ["O", "16h", 0.1269, 0.3123, 0.5387]], "relaxed_in": "r²SCAN", "starting_structure": "a calculated one from the Materials Project"}, "ground_state": {"method": "r²SCAN", "program": "dft", "energy_above_hull_meV_per_atom": 0, "magnetic_order": "antiferromagnetic"}, "notes_on_the_results": {"notes": ["Perturbation theory here doesn't take r²SCAN with spin, so the crystal was relaxed again in PBEsol+U, with a U of 3.5 eV on Ru. These results are for that crystal, and the structure that is given is the one from which it began. The new cell is 2.1% smaller, and its gap on the k-mesh is 1.05 eV.", "The second strongest line, at 414 cm⁻¹, is 91% as strong as the strongest, so a small error could make them change places. No line or strength counts as a value, since the structure is unstable.", "The Born charges, as means over directions and each element's atoms, are 4.29 for Gd, 6.56 for Ru and −2.77 for O.", "An imaginary frequency means that in PBEsol+U the crystal would distort along that vibration. Moving the atoms along the vibration at 46i cm⁻¹ would lower the space group to Cmc2_1.", "The remaining notes are on the crystal's structure and ground state.", "Without a U, the gap in r²SCAN of a compound with moments on an open d shell can be several times too narrow.", "The ground state leaves out spin–orbit coupling, which is strong on Ru, and can change or remove the moments, and with them the order and any gap."]}, "run_times": {"this_property": ["PBEsol+U single point (44 atoms, 24 k-points, spin-polarised): 4.0 min on 4 vCPUs (Intel Xeon).", "PBEsol+U single point (44 atoms, 72 k-points, spin-polarised): 94 s on 16 vCPUs (Intel Xeon).", "PBEsol+U relaxation (44 atoms, 24 k-points, spin-polarised, 6 steps): 3.1 min on 16 vCPUs (Intel Xeon).", "PBEsol+U single point with band energies, 2 runs (44 atoms, 72 k-points, spin-polarised): 44 s (bands at 16 k-points) and 2.7 min (bands at 43 k-points) on 16 vCPUs (AMD EPYC).", "PBEsol+U DFPT Γ-point phonons, permittivity and Born charges with their ground state (44 atoms, 36 k-points, 144-point k-mesh for the field's response in a reduced basis, spin-polarised): 84 min on 32 vCPUs (AMD EPYC).", "Together these used 47 vCPU-hours."]}}